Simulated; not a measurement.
{"formula": "RhPtGa3", "space_group": "Immm", "property": "plasma frequency and Fermi velocity", "method": {"name": "r²SCAN", "program": "The DFT code and BoltzTraP2 26.3.1", "known_error": "In our tests on 28 metals, its plasma frequencies missed the measured ones by 13% in the median and were mostly too high, most of all in the magnets Fe and FeSn, at 1.7 and 2.6 times the measured."}, "notes": ["BoltzTraP2 interpolated the bands from 560 irreducible k-points. The sums over the Fermi surface are at 300 K, without spin–orbit coupling. The plasma frequency is Drude's, unscreened. All electrons are taken to have one mean free path λ, which isn't calculated. Correlations that make electrons heavier are left out."], "values": {"plasma_frequency_eV": 5.25, "rms_fermi_velocity_1e5_m_per_s": 7.35, "resistivity_times_mean_free_path_1e-16_ohm_m2": 13.8, "lowest_plasma_frequency_eV": 3.92, "highest_plasma_frequency_eV": 6.58, "resistivity_times_mean_free_path_along_best_axis_1e-16_ohm_m2": 9.53, "resistivity_times_mean_free_path_along_worst_axis_1e-16_ohm_m2": 22.3}, "structure": {"cell": {"a": 3.79, "b": 7.129, "c": 11.598}, "sites": [["Rh", "4i", 0, 0, 0.2273], ["Pt", "4g", 0, 0.1934, 0], ["Ga", "4j", 0.5, 0, 0.3812], ["Ga", "8l", 0, 0.2899, 0.3538]], "relaxed_in": "r²SCAN", "starting_structure": "a calculated one from the Alexandria database"}, "ground_state": {"method": "r²SCAN", "program": "dft", "energy_above_hull_meV_per_atom": 88, "magnetic_order": "none"}, "notes_on_the_results": {"notes": ["The plasma frequency is 6.58 eV along a, 4.91 along b and 3.92 along c, with a root mean square of 5.25. On their own k-mesh, these sums have 0.31 states per eV and atom at the Fermi level.", "The resistivity times λ is 9.53 × 10⁻¹⁶ Ω m² along a, 14.7 along b and 22.3 along c, with a harmonic mean of 13.8."]}, "run_times": {"this_property": ["r²SCAN single point with band energies, 5 runs (10 atoms, 288 k-points): from 8 s (bands at 98 k-points) to 20 s (bands at 560 k-points) on 16 vCPUs (AMD EPYC), summing to 68 s.", "BoltzTraP2, band interpolation and Boltzmann transport, 3 runs (10 atoms, 6 bands): from 11 s (98 irreducible k-points) to 15 s (221 irreducible k-points) on 4 vCPUs, summing to 37 s.", "Together these used 21 vCPU-minutes."]}}